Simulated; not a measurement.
{"formula": "LiTlSm2S4", "space_group": "Cmcm", "property": "refractive index and optical absorption", "method": {"name": "r²SCAN+rVV10 by independent particles, moved to HSE06's gap, without excitons, local fields, phonons or spin–orbit coupling", "program": "our DFT code", "known_error": "We have no test with 4f electrons held in the core, and in our tests on 54 other crystals with direct gaps over 1.2 eV, it missed the refractive index measured below the gap by 3% on average."}, "notes": ["If p, d or f levels of Tl form a band edge, spin–orbit coupling mixes them, which can brighten a weak or forbidden transition, though not one that parity forbids, and can shrink the spread between polarisations. The 4f electrons of Sm are held in the core, so every transition from or to them is missing, and the real crystal can absorb light below these onsets.", "The onsets share the error of HSE06's gap. In our tests on six semiconductors with 4f electrons in the core, HSE06's gap was narrower than the measured one, mostly an edge of absorption, by 0.35 eV on average and by up to 0.6.", "Coordinates of k are in the reciprocal axes of the conventional cell.", "The remaining notes are on the crystal's structure and ground state.", "Sm is calculated as trivalent, with its 4f electrons held in the core, so their moment and levels are left out. Its PAW file is pslibrary's, regenerated with an added f projector that was set by agreement with VASP.", "Sm's empty 4f level may really lie below the conduction band, and narrow the gap.", "The gap in r²SCAN+rVV10 is typically 20 to 30% too narrow, by our tests.", "The ground state's values with spin–orbit coupling are our DFT code's without it, plus the changes that VASP finds in r²SCAN, since our DFT code can't add it with our PAW files that hold 4f electrons in the core."], "values": {"refractive_index_at_long_wavelengths": 2.46, "electronic_permittivity": 6.05, "refractive_index_at_589_nm": 2.63, "refractive_index_at_589_nm_by_polarisation": {"along a": 2.66, "along b": 2.65, "along c": 2.59}, "birefringence_at_long_wavelengths": 0.051, "birefringence_at_589_nm": 0.063, "abbe_number": null, "onset_of_direct_absorption_at_1_per_μm_eV": 2.5, "onset_above_band_gap_eV": 0.3, "onset_of_direct_absorption_at_10_per_μm_eV": 3.39, "direct_absorption_at_589_nm_per_μm": 0, "efficiency_of_an_ideal_solar_cell_0.5_μm_thick_by_direct_absorption_percent": 10.0}, "structure": {"cell": {"a": 4.07, "b": 13.553, "c": 14.124}, "sites": [["Li", "4c", 0, 0.1703, 0.25], ["Tl", "4c", 0, 0.8981, 0.25], ["Sm", "8f", 0, 0.3659, 0.5606], ["S", "4a", 0, 0, 0], ["S", "4c", 0, 0.5756, 0.25], ["S", "8f", 0, 0.2632, 0.109]], "relaxed_in": "r²SCAN+rVV10", "starting_structure": "a calculated one from the Alexandria database"}, "ground_state": {"method": "r²SCAN+rVV10", "program": "our DFT code", "energy_above_hull_meV_per_atom": 14, "magnetic_order_without_4f_moments": "none"}, "notes_on_the_results": {"notes": ["Every transition is moved up by 0.47 eV, which makes the least direct gap 2.44 eV, as in HSE06. The band gap in HSE06 is 2.19 eV, and without phonons nothing is absorbed between the two.", "The transition across r²SCAN+rVV10's least direct gap, at a point near k = (0, 0.78, 0), is weak: its Kane energy 2|p|²/m is 0.14 eV, as a mean over polarisations (0.00 along a, 0.00 along b and 0.41 along c). The first transition at that point whose mean Kane energy is 1 eV or more lies 0.92 eV higher.", "Some polarisation reaches 1 per μm at 2.46 eV, and at 3.05 eV all of them do, a spread of 0.60 eV. By axis, it is first reached at 3.05 eV along a, 2.49 eV along b and 2.46 eV along c.", "Up to 9 eV, the mean ε₂, smoothed by 0.1 eV, has a peak of 11 at 5.8 eV.", "The mean index rises by 0.1871 from 656 to 486 nm, for an Abbe number of 8.7, which doesn't count, since the crystal absorbs at or near those wavelengths.", "Sunlight (AM1.5G) offers 10.7 mA/cm² above the band gap of 2.19 eV, of which a film 500 nm thick on a mirror, with no reflection at its front, absorbs 5.8 by direct transitions. With only the radiative loss of a perfect absorber with that gap, a film's efficiency would be 10.0%."]}, "run_times": {"this_property": ["Our DFT code, HSE06 single point with band energies (16 atoms, 24 k-points, bands at 3 k-points): 2.7 min on 16 vCPUs (Intel Xeon).", "Our DFT code, r²SCAN+rVV10 single point with independent-particle optics (16 atoms, 48 k-points, 24-point k-mesh for the optics, 154 bands, k·p interpolation between the k-points): 2.2 min on 4 vCPUs (Intel Xeon).", "Our DFT code, r²SCAN+rVV10 single point with independent-particle optics (16 atoms, 48 k-points, 1 k-point for the optics, 48 empty bands): 66 s on 4 vCPUs (Intel Xeon).", "Together these used 56 vCPU-minutes."]}}